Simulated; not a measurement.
{"formula": "Y3Ni3Ga8", "space_group": "C2/m", "property": "Bader charges", "method": {"name": "r²SCAN, with Bader's analysis of the density", "program": "our DFT code", "known_error": "In our tests on over 100 crystals, our DFT code's and VASP's mean charges of an element differed by 0.01 e in the median, and by about 0.3 e at most, in perchlorates, where our DFT code's match a calculation with all the electrons."}, "notes": ["Sites are numbered by element in the order of the structure's list, and are given only where an element's atoms differ by 0.05 e or more.", "A Bader charge is not an oxidation state: in a salt it's usually smaller, and in an alloy it also counts how the atoms share the space.", "Our own script averages the atoms' charges, and gives any maximum of the density on a bond between two like atoms of a non-metal or metalloid to those atoms.", "Electrons between the atoms, as in an electride, count as an atom's unless the density has a maximum there."], "structure": {"cell": {"a": 15.363, "b": 4.213, "c": 8.885, "beta": 124.74}, "sites": [["Y", "2a", 0, 0, 0], ["Y", "4i", 0.2902, 0, 0.2932], ["Ni", "2c", 0, 0, 0.5], ["Ni", "4i", 0.3491, 0, 0.9955], ["Ga", "4i", 0.1353, 0, 0.427], ["Ga", "4i", 0.154, 0, 0.8779], ["Ga", "4i", 0.3486, 0, 0.7267], ["Ga", "4i", 0.4921, 0, 0.3177]], "relaxed_in": "r²SCAN", "starting_structure": "a calculated one from the Alexandria database"}, "values": {"mean_charges_e": {"Y": 1.63, "Ni": -0.71, "Ga": -0.35}, "charges_of_unlike_sites_e": {"Y1": 1.69, "Y2": 1.6, "Ni1": -0.51, "Ni2": -0.8, "Ga1": -0.48, "Ga2": -0.26, "Ga3": -0.56, "Ga4": -0.08}, "mean_basin_volumes_Å3": {"Y": 15.1, "Ni": 16.1, "Ga": 17.8}}, "ground_state": {"method": "r²SCAN", "program": "our DFT code", "energy_above_hull_meV_per_atom": 63, "magnetic_order": "none"}, "run_times": {"this_property": ["Our DFT code, r²SCAN single point with Bader charges (14 atoms, 400 k-points): 53 s on 16 vCPUs (Intel Xeon)."]}}